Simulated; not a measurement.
{"guest": "Hf", "face": "NiSi(010)", "about": "Hf in place of Si, from the face inwards. That bears on whether it gathers at the face of a growing film of NiSi, or is buried in it. The face was cut from the crystal with a = 5.16, b = 3.36, c = 5.60 Å, with Ni and Si outermost.", "method": "Plane-wave PAW DFT in VASP 6.6.1, with its usual datasets at 450 eV. rev-vdW-DF2 made the structures, from the proposals of the learned potential PET-MAD. RPBE, BEEF-vdW and r²SCAN+rVV10 are single points on those, with all lengths scaled to each one's own lattice. The face is an ideal one, in a small cell with no other defect, and energies are electronic unless they say otherwise. The slab is Ni28Si28, 10.0 Å thick with its lowest 16 atoms held, in a cell of 0.58 nm² by 23.6 Å. Its k-mesh is 3×3 for structures and 5×5 for energies, which are extrapolated from a Gaussian smearing of 0.2 eV, and have a dipole correction. The slab's runs have no spin, and each state was tested for a magnet from one start in rev-vdW-DF2. Against rev-vdW-DF2's, lengths are +1.0% in RPBE, +0.5% in BEEF-vdW, -0.8% in r²SCAN+rVV10. The guest is counted from solid Hf, and the atom that it replaces from solid Si, which needn't be in equilibrium with this compound.", "search": "One Si atom was replaced in each of 4 of its planes. At each site, PET-MAD relaxed 32 starts up to 1.5 Å off the site, and DFT the lowest one or two that stayed within 2.4 Å of it and left the other atoms on theirs. Any structure in which whole planes of the film had slid was set aside, even if lower, since these values are for the unfaulted film. The guest may be lower between the atoms, on top of the face, or where a neighbour has filled the site, none of which is sought here, and nor is any barrier.", "known_errors": ["Our check against measurements, mostly quoted ones, had only lone atoms in pure metals, with no halogen and only two on a lattice site. It added the interstitials' zero-point energies. For the deepest H's energy against the enthalpy of solution in the bulk, in 14 cases (H), rev-vdW-DF2 was off by a mean 0.11 eV (24% of their mean size), and by 21% in the changes between them, which met our mark. The first figure is 42% in RPBE, 52% in BEEF-vdW and 23% in r²SCAN+rVV10. For the face's state against the deepest, beside the enthalpy of segregation, in 15 cases (C, S, Si and H), rev-vdW-DF2 was off by a mean 0.29 eV (23% of their mean size), and by 56% in the changes between them, which missed our mark. The first figure is 25% in RPBE, 25% in BEEF-vdW and 30% in r²SCAN+rVV10. Those on a lattice site were off by 0.70 eV (50%) and 0.75 eV (79%), against measurements that we had marked beforehand as weak.", "In random samples, the differences between a case's states and tops moved by a mean 0.01 eV (1% of their mean size) and at most 0.10 eV, in 174 cases, with two more k-points each way in rev-vdW-DF2. Lone atoms' formation energies then moved by a mean 0.01 eV (1% of their mean size) and at most 0.14 eV, in 171 cases. The Bader charges' grid wasn't tested.", "Our DFT code, a second code with its own datasets, differed on the energies between states and tops by a mean 0.02 eV (1% of their mean size) and at most 0.14 eV, in 122 cases, and in r²SCAN+rVV10 by a mean 0.02 eV (1% of their mean size) and at most 0.15 eV, in 122 cases. It didn't repeat the formation energies.", "On lattice sites, a larger slab moved those differences in rev-vdW-DF2 by a mean 0.11 eV (13% of their mean size) and at most 0.53 eV, in 18 cases, and the formation energies by a mean 0.09 eV (5% of their mean size) and at most 0.59 eV, in 20 cases.", "Between the atoms, a larger slab moved those differences in rev-vdW-DF2 by a mean 0.08 eV (4% of their mean size) and at most 0.37 eV, in 9 cases, and the formation energies by a mean 0.05 eV (4% of their mean size) and at most 0.20 eV, in 9 cases.", "With three times the starts, on the same potential, 1 of 119 states and 1 of 15 tops were new or over 0.05 eV lower."], "sites": [{"site_under_the_outermost_atoms_Å": 0.0, "the_guest_lies": "in the site", "formation_energy_eV": {"rev-vdW-DF2": -0.11, "RPBE": -0.12, "BEEF-vdW": -0.14, "r²SCAN+rVV10": -0.23, "range": "0.12 eV, 80% of their mean size", "signs": "agree"}, "energy_over_that_at_5.0_Å_eV": {"rev-vdW-DF2": -0.9, "RPBE": -0.92, "BEEF-vdW": -0.92, "r²SCAN+rVV10": -1.05, "range": "0.15 eV, 16% of their mean size", "signs": "agree"}, "in_rev-vdW-DF2": {"move_off_the_site_Å": 0.53, "height_over_the_clean_face's_outermost_atoms_Å": 0.29, "nearest_neighbours_Å": {"Ni": [2.47, 2.62, 2.66, 2.67], "Si": [2.86, 2.91, 3.01]}, "bader_charge_e": 1.34, "largest_move_of_a_film_atom_Å": 0.19, "it_and_its_neighbours_Å": "Hf 0.00 0.00 0.29; Ni 1.28 0.02 -1.82; Ni -1.02 -1.39 -1.68; Ni -2.63 -0.07 -0.11; Ni -1.35 2.28 -0.05; Si 0.22 2.14 -1.60; Si 2.80 0.75 0.09; Si -0.74 -2.91 0.12"}}, {"site_under_the_outermost_atoms_Å": 1.6, "the_guest_lies": "in the site", "formation_energy_eV": {"rev-vdW-DF2": 0.33, "RPBE": 0.33, "BEEF-vdW": 0.26, "r²SCAN+rVV10": 0.36, "range": "0.10 eV, 31% of their mean size", "signs": "agree"}, "energy_over_that_at_5.0_Å_eV": {"rev-vdW-DF2": -0.46, "RPBE": -0.47, "BEEF-vdW": -0.52, "r²SCAN+rVV10": -0.46, "range": "0.06 eV, 13% of their mean size", "signs": "agree"}, "in_rev-vdW-DF2": {"move_off_the_site_Å": 0.42, "height_over_the_clean_face's_outermost_atoms_Å": -1.39, "nearest_neighbours_Å": {"Ni": [2.46, 2.47, 2.53, 2.59, 2.65, 2.65], "Si": [2.79, 2.88, 2.9, 2.97, 2.98]}, "bader_charge_e": 1.46, "largest_move_of_a_film_atom_Å": 0.62, "it_and_its_neighbours_Å": "Hf 0.00 0.00 -1.39; Ni 1.39 1.27 0.20; Ni 0.10 -1.81 0.29; Ni 0.04 -1.40 -3.49; Ni -0.13 2.58 -1.62; Ni 1.32 1.10 -3.40; Ni -2.45 1.01 -1.51; Si -2.21 -0.61 0.19; Si 2.26 -0.92 0.14; Si -2.16 -0.46 -3.27; Si -0.57 -2.90 -1.67; Si 2.81 0.97 -1.57"}}, {"site_under_the_outermost_atoms_Å": 3.3, "the_guest_lies": "in the site", "formation_energy_eV": {"rev-vdW-DF2": 0.41, "RPBE": 0.35, "BEEF-vdW": 0.31, "r²SCAN+rVV10": 0.38, "range": "0.10 eV, 28% of their mean size", "signs": "agree"}, "energy_over_that_at_5.0_Å_eV": {"rev-vdW-DF2": -0.38, "RPBE": -0.44, "BEEF-vdW": -0.46, "r²SCAN+rVV10": -0.43, "range": "0.08 eV, 19% of their mean size", "signs": "agree"}, "in_rev-vdW-DF2": {"move_off_the_site_Å": 0.44, "height_over_the_clean_face's_outermost_atoms_Å": -3.09, "nearest_neighbours_Å": {"Ni": [2.49, 2.52, 2.6, 2.62, 2.62, 2.7, 2.99], "Si": [2.77, 2.89, 2.91, 2.94, 2.99]}, "bader_charge_e": 1.48, "largest_move_of_a_film_atom_Å": 0.69, "it_and_its_neighbours_Å": "Hf 0.00 0.00 -3.09; Ni 1.37 0.12 -5.15; Ni -1.15 -1.51 -1.43; Ni 1.69 0.24 -1.12; Ni -2.61 -0.06 -3.29; Ni -1.04 -1.39 -5.05; Ni -1.28 2.37 -3.24; Si 0.30 2.26 -1.50; Si 1.23 -2.01 -1.42; Si 0.25 2.21 -4.95; Si 2.80 0.87 -3.29; Si -0.78 -2.88 -3.25; Ni 2.65 -1.39 -3.27"}}, {"site_under_the_outermost_atoms_Å": 5.0, "the_guest_lies": "in the site", "formation_energy_eV": {"rev-vdW-DF2": 0.79, "RPBE": 0.79, "BEEF-vdW": 0.78, "r²SCAN+rVV10": 0.82, "range": "0.04 eV, 5% of their mean size", "signs": "agree"}, "in_rev-vdW-DF2": {"move_off_the_site_Å": 0.31, "height_over_the_clean_face's_outermost_atoms_Å": -4.83, "nearest_neighbours_Å": {"Ni": [2.43, 2.45, 2.52, 2.55, 2.56, 2.62], "Si": [2.81, 2.86]}, "bader_charge_e": 1.47, "largest_move_of_a_film_atom_Å": 0.45, "it_and_its_neighbours_Å": "Hf 0.00 0.00 -4.83; Ni 0.10 -1.46 -6.77; Ni 0.05 -1.53 -2.91; Ni 1.42 1.12 -3.07; Ni 1.38 1.07 -6.69; Ni -0.11 2.55 -4.91; Ni -2.41 1.02 -4.91; Si -2.18 -0.52 -3.13; Si -2.15 -0.53 -6.65"}}], "doubts": ["Some of these results are doubtful; see the notes after them."], "notes_on_the_results": {"doubts": ["The state at 1.6 Å isn't the lowest that was found. A structure with one of the film's atoms moved by over 1.5 Å lies 0.80 eV lower, in rev-vdW-DF2 on the structures' mesh, and such structures weren't sought for themselves."]}, "run_times": ["rev-vdW-DF2 single points on a crystal at several volumes in VASP, 3 runs (2 to 8 atoms): 280 to 1,259 s each on 16 vCPUs (AMD EPYC, Intel Xeon).", "RPBE single points on a crystal at several volumes in VASP, 3 runs (2 to 8 atoms): 23 to 200 s each on 16 vCPUs (AMD EPYC).", "BEEF-vdW single points on a crystal at several volumes in VASP, 3 runs (2 to 8 atoms): 395 to 592 s each on 16 vCPUs (AMD EPYC).", "r²SCAN+rVV10 single points on a crystal at several volumes in VASP, 3 runs (2 to 8 atoms): 334 to 719 s each on 16 vCPUs (AMD EPYC, Intel Xeon).", "a search with the learned potential PET-MAD, 5 runs (56 atoms): 35 to 68 s each on 16 vCPUs (AMD EPYC, Intel Xeon).", "rev-vdW-DF2 relaxation of a slab in VASP, with the learned potential PET-MAD choosing the steps, 9 runs (56 atoms): 355 to 1,046 s each on 16 vCPUs (AMD EPYC, Intel Xeon).", "rev-vdW-DF2 single point on a slab in VASP, with Bader's charges by critic2, 5 runs (56 atoms): 396 to 582 s each on 16 vCPUs (AMD EPYC, Intel Xeon).", "RPBE, BEEF-vdW and r²SCAN+rVV10 single points on a slab in VASP, 5 runs (56 atoms): 1,634 to 2,269 s each on 16 vCPUs (AMD EPYC).", "rev-vdW-DF2 test for spin in VASP, 5 runs (56 atoms): 1,021 to 3,452 s each on 16 vCPUs (AMD EPYC, Intel Xeon)."]}